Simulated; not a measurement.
{"formula": "Co2Ni3", "space_group": "R-3m", "property": "optical response and colour of a metal", "method": {"name": "r²SCAN", "program": "dft", "known_error": "In our tests on 21 metals, its reflectance near 633 nm missed the measured one by 4 percentage points in the median, but by 19 to 28 in copper, TiN and AuAl₂, and in an earlier test by 38 in VN."}, "notes": ["The spectrum is that of independent particles, without local fields or spin–orbit coupling. The free electrons' damping isn't calculated, but taken as 0.1 eV. The transitions between bands are smeared by 0.1 eV, and their lifetimes, which would smooth peaks and dips, are left out.", "A reflectance is a flat surface's at normal incidence, and the colour is that of its mirror reflection in daylight. They and ε are means over polarisations. The film is free-standing and has that mean ε, and the sunlight is AM1.5G. The sphere is far smaller than the wavelength, and a value for a range is a mean over photon energy.", "These are the figures of the magnetic order that is given, and can change much with that order. The plasma energy and colour can be far off if the moments are false.", "The lowest plasmon is taken as the first energy at which ε₁ rises through zero with an ε₂ under 2, or under 5 if that zero is sharp. The strongest peak of energy loss can lie far higher. Over 8 eV ε₁ often grazes zero, so the plasmon can be many eV wide, and another zero could have counted. Its energy hasn't been tested against measurement.", "The remaining notes are on the crystal's structure and ground state.", "r²SCAN puts the magnetic metals Cr, Fe and Co too low in energy beside many of their compounds, so one that has been made can seem unstable, most of all where that element is among its competing phases.", "r²SCAN can give a metal moments that are too large, or that the real one lacks, and can choose the wrong order."], "caution": "The crystal's structure or ground state is in some doubt; see the notes after the results.", "structure": {"cell": {"a": 2.454, "c": 30.449}, "sites": [["Co", "6c", 0, 0, 0.4002], ["Ni", "3a", 0, 0, 0], ["Ni", "6c", 0, 0, 0.2001]], "relaxed_in": "r²SCAN", "starting_structure": "a calculated one from the Alexandria database"}, "values": {"unscreened_plasma_energy_of_free_electrons_eV": 7.25, "least_unscreened_plasma_energy_over_polarisations_eV": 6.22, "polarisation_of_plasmon_and_onset": "across c", "lowest_plasmon_eV": 11.71, "interband_onset_eV": null, "reflectance_percent": {"450 nm": 65, "550 nm": 63, "633 nm": 66, "650 nm": 67}, "permittivity_at_633_nm": {"ε1": -11, "ε2": 21}, "interband_ε2": {"0.5 eV": 50, "0.75 eV": 45, "1 eV": 37, "1.25 eV": 29, "1.5 eV": 27, "2 eV": 20, "3 eV": 14, "5 eV": 4.1}, "plasmonic_quality_−ε1/ε2_at_633_nm": 0.53, "colour_CIELAB": {"L*": 84, "a*": 2, "b*": -1, "C*": 2}, "sunlight_absorbed_by_an_opaque_piece_percent": 27, "daylight_through_a_10_nm_film_percent": 19, "width_of_hyperbolic_range_eV": 0.0, "absorption_of_a_small_sphere_in_water_um2_per_um3": {"400 to 700 nm": 13, "700 to 1350 nm": 3.4}, "mean_interband_ε2_from_800_to_2500_nm": 36}, "ground_state": {"method": "r²SCAN", "program": "dft", "energy_above_hull_meV_per_atom": 26, "magnetic_order": "ferromagnetic"}, "notes_on_the_results": {"notes": ["The free electrons' plasma energy is 7.25 eV (7.7 across c and 6.2 along c). The plasmon is given for light polarised across c, where the crystal conducts best. That polarisation's ε₁ first rises through zero at 10.49 eV, but with an ε₂ of 2.2 that is too damped to count as a plasmon. With such a loss a zero counts only if its width is under a fifth of its energy, and this one's width is 5.30 eV. The lowest zero that is sharp, or has little loss, is the plasmon at 11.71 eV.", "Up to 8 eV, the mean ε₂ of the transitions between bands has a local peak of 6.5 at 6.7 eV. For light polarised across c, the ε₂ of the transitions between bands is already over 1 at 0.3 eV, the lowest energy that is looked at, so no onset is given. A clear window, in which it stays under 1 just above the plasmon, is looked for only where the plasmon lies under 5 eV.", "At 633 nm, depending on the polarisation, it reflects 67% across c and 65% along c, a contrast of 2 points.", "The absorption of a small sphere of it in water has no strong, clear peak between 0.5 and 5 eV, but rises to 124 μm² per μm³ by 5 eV. The sphere's plasmon needs ε₁ near −3.5 and a small ε₂.", "From 6.29 eV to 6.63 eV, ε₁ is negative for one polarisation and positive for another. But to count as hyperbolic it has to be larger in size than ε₂ in both, and no such range is 0.05 eV wide. Within that stretch it comes nearest at 6.47 eV, where ε is −0.21 + 5.4i across c and 0.20 + 5.3i along c.", "The remaining notes are on the crystal's structure and ground state.", "Another structure of this formula, one from Alexandria in space group I4/mmm, lies 18 meV per atom below the crystal."]}, "run_times": {"this_property": ["r²SCAN single point with independent-particle optics (5 atoms, 1,600 k-points, 44 empty bands, spin-polarised): 16 min on 4 vCPUs (AMD EPYC)."]}}